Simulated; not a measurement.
{"formula": "Al5O3N3", "space_group": "Pmm2", "property": "band gap under pressure", "method": {"name": "r²SCAN, from cells of slightly less and more volume with the shape and atoms relaxed, at 0 K", "program": "dft", "known_error": "In our tests of r²SCAN on nine mostly stiff crystals without moments, the gap's dE/d ln V was on average 1.0 eV from the measured one and its dE/dP 7 meV per GPa, though a soft crystal's error per GPa can be many times that."}, "notes": ["The remaining notes are on the crystal's structure and ground state.", "The gap in r²SCAN is typically 20 to 30% too narrow, by our tests."], "caution": "Some of these results are doubtful; see the notes after them.", "values": {"gap_slope_with_pressure_meV_per_GPa": null, "gap_slope_with_log_volume_eV": null, "least_direct_gap_slope_with_log_volume_eV": -5.65, "hydrostatic_bulk_modulus_GPa": 132}, "structure": {"cell": {"a": 3.059, "b": 9.286, "c": 4.369}, "sites": [["Al", "1a", 0, 0, 0], ["Al", "2g", 0, 0.3354, 0.0098], ["Al", "2h", 0.5, 0.1653, 0.5042], ["O", "1b", 0, 0.5, 0.8452], ["O", "2h", 0.5, 0.3075, 0.2291], ["N", "1c", 0.5, 0, 0.2529], ["N", "2g", 0, 0.1696, 0.7497]], "relaxed_in": "r²SCAN", "starting_structure": "a calculated one from the Alexandria database"}, "ground_state": {"method": "r²SCAN", "program": "dft", "energy_above_hull_meV_per_atom": 117, "band_gap_eV": 4.16, "magnetic_order": "none"}, "notes_on_the_results": {"notes": ["With 2% less and more volume (steps of 0.02 in ln V), and the shape and atoms relaxed, the pressure changes by +2.70 and −2.56 GPa, which is a bulk modulus of 132 GPa. Each 1% of volume changes a by 0.22%, b by 0.36% and c by 0.42%.", "The r²SCAN gap changes by +19 meV when squeezed and by −74 meV when stretched. Those make no single slope, as the bottom of the conduction bands moves to another k-point when stretched. The squeezed side alone gives a dE/d ln V of −0.94 eV and the stretched side −3.71, and neither counts as a result.", "The least direct gap changes by +109 meV when squeezed and by −117 meV when stretched, so its dE/d ln V is −5.65 eV and its dE/dP is 43.0 meV per GPa."]}, "run_times": {"this_property": ["r²SCAN relaxation in a fixed cell, 8 runs (11 atoms, 324 k-points): from 8 s (2 steps) to 16 s (5 steps) on 16 vCPUs (AMD EPYC), summing to 91 s.", "r²SCAN single point with band energies, 3 runs (11 atoms, 72 k-points): from 10 s (bands at 58 k-points) to 12 s (bands at 57 k-points) on 4 vCPUs (AMD EPYC), summing to 34 s.", "Together these used 27 vCPU-minutes."]}}